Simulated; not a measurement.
{"formula": "Na3Pa2NpSe6", "space_group": "C2/m", "property": "relaxed structure and formation energy", "method": {"name": "r²SCAN+rVV10", "program": "dft", "known_error": "On compounds of Pa to Cm in our tests, with or without rVV10, it missed over 50 measured formation enthalpies by 0.07 to 0.08 eV per atom and 147 volumes by 2.2% on average."}, "notes": ["A learned potential took the relaxation's first steps, and DFT finished it. No distortion of lower symmetry was looked for, except any that an order of spins or orbitals brings, so the crystal may be unstable against one.", "The values with spin–orbit coupling rest on a further run, with no atom moved and the spins started along c. All the others leave it out. With Pa to Cm we haven't tested the coupling's effect on the formation energy against measurement, and it can differ much between functionals and between programs.", "The hull is built from a list of measured and predicted phases of these elements, in the same method. Most of those were relaxed by a learned potential and then loosely by DFT, which in a few left the potential's cell as it was.", "In our tests the cohesive energies of Th to Cm missed by up to 1 eV per atom.", "The states at the Fermi level are averaged over about 0.1 eV.", "A label such as Na1 counts that element's sites, in the structure's order.", "The formation energy is relative to bcc Na, tetragonal Pa, α-Np and trigonal Se.", "Our list of phases has no other structure of this formula, so none was compared.", "Few compounds of Pa have been made, so a missing competing phase is likelier than usual.", "A partly filled 5f shell has several states in r²SCAN, and a calculation can end in one that is up to 0.1 eV per atom above the lowest, with another gap and another ranking of the magnetic orders.", "The moments on protactinium and neptunium are the spins alone, without the orbital moment, which opposes the spin and is usually as large or larger. The real moments on protactinium and neptunium, and their order, may be quite different, or they may vanish.", "Protactinium and neptunium have no stable isotopes, so this crystal is radioactive.", "r²SCAN puts the filled 5f levels of protactinium and neptunium too high and the empty ones too low, which can close a gap, and then makes its magnetic order unreliable.", "r²SCAN+rVV10 can give a metal moments that are too large, or that the real one lacks, and can choose the wrong order."], "caution": "Some of these results are doubtful; see the notes after them.", "structure": {"cell": {"a": 18.498, "b": 4.089, "c": 8.517, "beta": 106.33}, "sites": [["Na", "2a", 0, 0, 0], ["Na", "4i", 0.3351, 0, 0.6564], ["Pa", "4i", 0.3242, 0, 0.1438], ["Np", "2c", 0, 0, 0.5], ["Se", "4i", 0.1654, 0, 0.6019], ["Se", "4i", 0.1628, 0, 0.0923], ["Se", "4i", 0.4911, 0, 0.2498]], "relaxed_in": "r²SCAN+rVV10", "before_relaxation": {"source": "a calculated one from the Alexandria database", "space_group": "C2/m", "cell": {"a": 18.596, "b": 4.105, "c": 8.605, "beta": 106.86}, "sites": [["Na", "2a", 0, 0, 0], ["Na", "4i", 0.3352, 0, 0.6649], ["Pa", "4i", 0.3332, 0, 0.1658], ["Np", "2c", 0, 0, 0.5], ["Se", "4i", 0.1653, 0, 0.594], ["Se", "4i", 0.1693, 0, 0.0777], ["Se", "4i", 0.4951, 0, 0.2549]]}}, "values": {"formation_energy_eV_per_atom": -1.574, "energy_above_hull_meV_per_atom": 20, "cohesive_energy_eV_per_atom": 4.76, "band_gap_eV": 0.0, "states_at_fermi_level_per_eV_per_atom": 0.32, "unenhanced_sommerfeld_coefficient_mJ_per_K2_per_mol_of_atoms": 0.75, "density_g_per_cm3": 6.67, "volume_Å3_per_atom": 25.76, "magnetic_order": "ferromagnetic", "kind_of_order_is_decided_in_this_method": false, "net_moment_μB_per_formula_unit": 8.0, "formation_energy_with_spin_orbit_eV_per_atom": -1.556, "band_gap_with_spin_orbit_eV": 0.0, "states_at_fermi_level_with_spin_orbit_per_eV_per_atom": 0.35, "dimensions_of_bonding": 3, "is_polar": false, "nearest_neighbours_Å": {"Na–Se": 2.89, "Pa–Se": 2.89, "Np–Se": 2.92}, "neighbours": {"Na1": "6 Se (2 at 2.89 and 4 at 2.99 Å) [NaSe₆ octahedron, angles 86 to 94°]", "Na2": "6 Se at 2.95 to 3.09 Å [NaSe₆ octahedron, angles 85 to 96°]", "Pa": "6 Se at 2.89 to 2.96 Å and 2 Pa at 3.73 Å [PaSe₆ octahedron, angles 86 to 100°]", "Np": "6 Se (4 at 2.92 and 2 at 2.94 Å) [NpSe₆ octahedron, angles 87 to 93°]", "Se1": "1 Np at 2.94 Å, 2 Pa at 2.95 Å and 3 Na (2 at 3.00 and 1 at 3.04 Å)", "Se2": "3 Na (1 at 2.89 and 2 at 2.95 Å) and 3 Pa (1 at 2.89 and 2 at 2.92 Å)", "Se3": "2 Np at 2.92 Å, 1 Pa at 2.96 Å and 3 Na (2 at 2.99 and 1 at 3.09 Å)"}, "lowest_mixture_of_other_formulas": [{"formula": "Na2PaSe3", "space_group": "C2/m", "share_of_atoms": 0.5, "formation_energy_eV_per_atom": -1.581, "structure_is_from": "OQMD"}, {"formula": "NaNpSe2", "space_group": "R-3m", "share_of_atoms": 0.333, "formation_energy_eV_per_atom": -1.734, "structure_is_from": "OQMD"}, {"formula": "PaSe", "space_group": "C2/m", "share_of_atoms": 0.167, "formation_energy_eV_per_atom": -1.358, "structure_is_by_analogy": true}], "energy_above_that_mixture_meV_per_atom": 20}, "notes_on_the_results": {"notes": ["Through its 6 Se, Na1 shares edges with 6 Na, 4 Pa and 2 Np, and corners with 2 Pa and 4 Np. Through its 6 Se, Na2 shares edges with 6 Na, 4 Pa and 2 Np, and corners with 5 Pa and 1 Np. Through its 6 Se, Pa shares edges with 6 Na, 4 Pa and 2 Np, and corners with 6 Na. Through its 6 Se, Np shares edges with 6 Na, 4 Pa and 2 Np, and corners with 6 Na.", "The magnetic order is undecided, since the lowest states are too close to rank with confidence."]}, "run_times": {"relaxation_and_ground_state": ["The learned potential PET-OMat, first guess at the structure, which DFT may not use (12 atoms): 9 s on 4 vCPUs (AMD EPYC).", "r²SCAN+rVV10 single point (12 atoms, 36 k-points, spin-polarised): 4.0 min on 4 vCPUs (Intel Xeon).", "r²SCAN+rVV10 single point, 18 runs (spin-polarised): from 2.3 min (12 atoms, 160 k-points, light settings) to 21 min (48 atoms, 60 k-points, light settings) on 16 vCPUs (Intel Xeon), summing to 1.9 h.", "r²SCAN+rVV10 relaxation (12 atoms, 135 k-points, spin-polarised, 11 steps): 15 min on 16 vCPUs (Intel Xeon).", "r²SCAN+rVV10 single point with band energies, 2 runs (12 atoms, 288 k-points, spin-polarised): 4.9 min (bands at 225 k-points) and 5.8 min (bands at 21 k-points) on 16 vCPUs (Intel Xeon).", "r²SCAN+rVV10 single point with density of states (12 atoms, 80 k-points, 640-point k-mesh for the density of states, spin-polarised): 2.8 min on 16 vCPUs (Intel Xeon).", "r²SCAN+rVV10+SOC single point with density of states (12 atoms, 80 k-points, 640-point k-mesh for the density of states): 27 min on 16 vCPUs (AMD EPYC).", "Together these used 45 vCPU-hours."]}}